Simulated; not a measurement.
{"material": "amorphous Ti₀.₉Lu₀.₁O₁.₉₅ on monolayer MoSe₂", "family": "amorphous insulators on monolayer channels", "design": {"channel": "MoSe2", "host": "Ti", "guest": "Lu", "share": 0.1, "nitrogen": 0}, "what": "one periodic stack of amorphous Ti₀.₉Lu₀.₁O₁.₉₅ and monolayer MoSe₂, with two interfaces", "formula": "Lu4Mo12Ti37H8O84Se24", "method": "A stack is periodic, with one perfect trigonal prismatic sheet of 12 formula units between the two faces of a film of the insulator. The film was melted and quenched alone by the learned potential PET-MAD, with every mass set to 25 u, and four hydrogens on each face, which extra anions balance (two H₂O in an oxide). Restraints kept it within 21 Å, the anions apart, and each hydrogen on an anion near its face. That potential, with D3's dispersion, laid the sheet on the film and set the stack's height. Then r²SCAN+rVV10 relaxed its atoms for up to about eight steps at Γ, and r²SCAN at one other k-point lined up the sheet and the film's middle by the potentials at their atoms. The insulator's edges are medians over 6 cells of the glass alone, which PET-MAD quenched and r²SCAN relaxed. They are from PBE0 with 1/ε∞ of exact exchange, in one snapshot of PET-MAD's zero-point and 300 K vibrations. The sheet is cut from the 2H crystal, as r²SCAN+rVV10 relaxes that. Its edges are the free sheet's in HSE06, each moved as spin–orbit coupling moves r²SCAN's. The code is our DFT code, but for the crystal, the spin–orbit shifts and the glass's ε∞, which are VASP's.", "check_against_measurements": {"summary": "This method failed its check, against 20 barriers for holes by photoemission on MoS₂ and WS₂ of one or more layers. A change of insulator was 1.31 eV off (root mean square), where 0.5 was allowed and predicting no change gives 1.28. The values were 1.0 eV off, and the worst, one each of TiO₂ and ZnO, 2.5 eV. Three changes of channel on silica were 0.95 eV off, against 0.57. Six conduction edges by internal photoemission were from 0.4 eV too low to 1.4 eV too high. These figures are from before hydrogen was tethered to the anions in the melt. The channel's gap, which the barrier for electrons subtracts, is unchecked, as are the density, the permittivity and the bonds.", "properties": {}}, "caveats": ["The barriers rest on the dipoles of the film's faces, which the potential and the assumed amount of hydrogen set, and the standard errors leave that out. The potential feels no long-range field, and nothing keeps a film unpolarised. So a stack's barriers are for the film's middle, between faces whose own can differ by 2 eV. An insulator that is grown on a sheet may meet it quite differently, and its screening of the sheet's gap isn't included.", "A stack has a gap if r²SCAN gives it over 0.3 eV at its one k-point. The others are averaged in, and the mean is unsound if they are the majority.", "By our own rule, a cell is partly crystallised if its cations' strongest Bragg peak is over half a perfect crystal's. Glassy ones have 0.15 to 0.4 of it, and some lie between.", "The hybrid's gaps of these glasses can miss those of real films by about 2 eV either way. Silica's is 9.9 eV against a measured 8.9 (Afanas'ev and Stesmans, 2000).", "The quick quench leaves defects in some films, such as molecules of water, or silicon with under four anions."], "this_stack": {"electron_barrier_ev": 0.164, "hole_barrier_ev": 2.767, "r2scan_gap_at_one_k_point_ev": 1.304}, "mean_of_all_stacks": {"electron_barrier_ev": 0.2, "hole_barrier_ev": 2.732, "percent_with_a_gap": 100.0}, "partly_crystallised": false, "strongest_bragg_peak_of_the_cations": 0.193, "closest_pair_across_without_hydrogen": {"atoms": "Se–O", "angstrom": 3.01}, "hydrogens_on_no_anion": 0, "oxygens_with_two_or_more_hydrogens": 2, "quench_ps": 14.7, "structure_from_learned_potential": {"lattice_angstrom": [[11.46, 0.0, 0.0], [-5.73, 9.924, 0.0], [0.0, 0.0, 23.387]], "sites_fractional": [["Mo", 0.1523, 0.6592, 0.0693], ["Se", 0.8196, 0.3268, 0.9999], ["Se", 0.8188, 0.3284, 0.1396], ["Mo", 0.3186, 0.9923, 0.0698], ["Se", 0.9856, 0.6611, 0.9983], ["Se", 0.9846, 0.6582, 0.1392], ["Mo", 0.1525, 0.1599, 0.0705], ["Se", 0.8162, 0.8259, 0.0008], ["Se", 0.8181, 0.8258, 0.1415], ["Mo", 0.3186, 0.4931, 0.0702], ["Se", 0.9848, 0.1584, 0.9999], ["Se", 0.9857, 0.1606, 0.1414], ["Mo", 0.4848, 0.8258, 0.0701], ["Se", 0.1524, 0.4924, 0.9989], ["Se", 0.1525, 0.4938, 0.1408], ["Mo", 0.4849, 0.3261, 0.0699], ["Se", 0.1522, 0.9934, 0.9996], ["Se", 0.152, 0.9925, 0.1407], ["Mo", 0.6503, 0.6603, 0.0703], ["Se", 0.3183, 0.3261, 0.9992], ["Se", 0.3195, 0.3267, 0.1411], ["Mo", 0.8177, 0.9926, 0.0711], ["Se", 0.4843, 0.6594, 0.9991], ["Se", 0.4842, 0.6599, 0.1412], ["Mo", 0.6519, 0.159, 0.0701], ["Se", 0.319, 0.8263, 0.9989], ["Se", 0.3178, 0.8257, 0.1405], ["Mo", 0.8185, 0.4942, 0.0689], ["Se", 0.4859, 0.1595, 0.9991], ["Se", 0.485, 0.159, 0.1402], ["Mo", 0.9848, 0.8264, 0.07], ["Se", 0.6508, 0.4937, 0.9987], ["Se", 0.6521, 0.4944, 0.1393], ["Mo", 0.9866, 0.3271, 0.0701], ["Se", 0.6521, 0.9924, 0.9997], ["Se", 0.6507, 0.9927, 0.1413], ["Ti", 0.5953, 0.6495, 0.5971], ["Ti", 0.912, 0.101, 0.4956], ["Ti", 0.1349, 0.3171, 0.803], ["Ti", 0.1628, 0.7855, 0.7428], ["O", 0.3229, 0.1878, 0.6444], ["O", 0.6446, 0.823, 0.6153], ["O", 0.9784, 0.4779, 0.4463], ["O", 0.5736, 0.9621, 0.704], ["Ti", 0.4103, 0.296, 0.5835], ["Ti", 0.8501, 0.5928, 0.7871], ["Ti", 0.7122, 0.4746, 0.6593], ["O", 0.8694, 0.6639, 0.4746], ["O", 0.6675, 0.6276, 0.6729], ["Ti", 0.9824, 0.4177, 0.5269], ["O", 0.4378, 0.6696, 0.6908], ["O", 0.334, 0.2528, 0.4383], ["O", 0.7186, 0.446, 0.3741], ["Ti", 0.3402, 0.8121, 0.3649], ["Ti", 0.9488, 0.0061, 0.8405], ["O", 0.7178, 0.3088, 0.6385], ["O", 0.5983, 0.0682, 0.609], ["O", 0.5074, 0.9504, 0.3878], ["O", 0.5118, 0.2143, 0.5556], ["Ti", 0.734, 0.5316, 0.526], ["O", 0.6205, 0.0974, 0.5029], ["O", 0.0017, 0.3471, 0.8247], ["O", 0.3579, 0.9978, 0.476], ["O", 0.0616, 0.0111, 0.6615], ["O", 0.1615, 0.444, 0.5201], ["O", 0.2305, 0.0977, 0.5426], ["Ti", 0.25, 0.3587, 0.4643], ["O", 0.5627, 0.3588, 0.7048], ["O", 0.5984, 0.4591, 0.4761], ["O", 0.3427, 0.5322, 0.4387], ["O", 0.3157, 0.3528, 0.538], ["Ti", 0.2374, 0.045, 0.4661], ["O", 0.8515, 0.5852, 0.6016], ["Ti", 0.9237, 0.8411, 0.518], ["O", 0.1985, 0.0369, 0.3872], ["O", 0.2388, 0.8613, 0.3226], ["O", 0.7223, 0.1835, 0.2576], ["O", 0.9543, 0.8891, 0.8916], ["O", 0.7839, 0.0549, 0.4382], ["O", 0.0717, 0.2153, 0.4625], ["Ti", 0.0532, 0.6886, 0.4504], ["O", 0.1836, 0.0913, 0.2881], ["O", 0.4469, 0.2859, 0.3364], ["O", 0.533, 0.7592, 0.7903], ["O", 0.4615, 0.5088, 0.755], ["Ti", 0.1157, 0.9279, 0.3209], ["O", 0.7015, 0.8082, 0.3779], ["O", 0.845, 0.138, 0.6591], ["Ti", 0.6248, 0.6759, 0.7434], ["O", 0.7444, 0.8715, 0.7282], ["O", 0.909, 0.9891, 0.5568], ["O", 0.2338, 0.7341, 0.4296], ["O", 0.1086, 0.7211, 0.6714], ["O", 0.7416, 0.6197, 0.2884], ["Lu", 0.848, 0.9578, 0.6457], ["O", 0.5977, 0.4599, 0.5881], ["O", 0.557, 0.2085, 0.4236], ["O", 0.0385, 0.8424, 0.5783], ["O", 0.3161, 0.946, 0.6059], ["O", 0.3958, 0.436, 0.6391], ["O", 0.0326, 0.1923, 0.7394], ["O", 0.9189, 0.9433, 0.4567], ["Ti", 0.3909, 0.5326, 0.3511], ["Ti", 0.6546, 0.9344, 0.7706], ["Ti", 0.8351, 0.3021, 0.798], ["O", 0.972, 0.6448, 0.3776], ["O", 0.2828, 0.7331, 0.7618], ["O", 0.9914, 0.4647, 0.602], ["O", 0.0925, 0.8665, 0.471], ["Ti", 0.8861, 0.4503, 0.3779], ["Ti", 0.4432, 0.0062, 0.5446], ["O", 0.2278, 0.9677, 0.7343], ["Ti", 0.0246, 0.3115, 0.6905], ["O", 0.958, 0.4103, 0.3166], ["O", 0.2875, 0.486, 0.8307], ["O", 0.4409, 0.5034, 0.2788], ["Ti", 0.6349, 0.0982, 0.4248], ["O", 0.7751, 0.2424, 0.3797], ["O", 0.1777, 0.4498, 0.732], ["Ti", 0.6856, 0.2337, 0.5631], ["O", 0.2664, 0.6231, 0.6034], ["Ti", 0.5805, 0.4722, 0.2941], ["O", 0.8838, 0.0914, 0.3255], ["Ti", 0.5425, 0.3504, 0.4121], ["O", 0.0017, 0.776, 0.261], ["Lu", 0.3062, 0.6597, 0.5037], ["Lu", 0.7815, 0.6698, 0.3784], ["O", 0.7987, 0.4315, 0.8214], ["Ti", 0.3424, 0.6113, 0.7545], ["Ti", 0.408, 0.3595, 0.709], ["Ti", 0.8461, 0.9594, 0.3825], ["O", 0.0284, 0.7155, 0.7968], ["O", 0.7452, 0.7097, 0.5468], ["O", 0.3647, 0.6772, 0.3383], ["Ti", 0.0305, 0.6422, 0.6034], ["O", 0.1196, 0.3237, 0.6271], ["O", 0.7501, 0.1869, 0.8743], ["O", 0.2425, 0.3528, 0.3609], ["O", 0.6998, 0.1346, 0.7679], ["O", 0.8787, 0.2325, 0.5345], ["O", 0.7321, 0.6558, 0.794], ["O", 0.0924, 0.6462, 0.5263], ["O", 0.9475, 0.877, 0.3506], ["O", 0.0049, 0.9581, 0.7781], ["O", 0.5987, 0.345, 0.2485], ["O", 0.8405, 0.5516, 0.7136], ["O", 0.7893, 0.4001, 0.5238], ["O", 0.7839, 0.9949, 0.8337], ["Lu", 0.4596, 0.8264, 0.6337], ["O", 0.4514, 0.6109, 0.5544], ["Ti", 0.2687, 0.4677, 0.5951], ["Ti", 0.2717, 0.2098, 0.3505], ["O", 0.4403, 0.8503, 0.54], ["O", 0.2711, 0.242, 0.7578], ["Ti", 0.7018, 0.1513, 0.6829], ["Ti", 0.8477, 0.2243, 0.3124], ["O", 0.5489, 0.5269, 0.3733], ["O", 0.8835, 0.3358, 0.7211], ["O", 0.0888, 0.1775, 0.8536], ["Ti", 0.1895, 0.9997, 0.6085], ["Ti", 0.1426, 0.0677, 0.7323], ["H", 0.9016, 0.7169, 0.2678], ["H", 0.5209, 0.2578, 0.2559], ["H", 0.0368, 0.718, 0.251], ["H", 0.6908, 0.248, 0.2517], ["H", 0.3668, 0.4861, 0.8445], ["H", 0.0017, 0.8428, 0.8803], ["H", 0.7608, 0.1064, 0.8682], ["H", 0.794, 0.2302, 0.9098]]}, "structure_after_r2scan": {"lattice_angstrom": [[11.46, 0.0, 0.0], [-5.73, 9.924, 0.0], [0.0, 0.0, 23.387]], "sites_fractional": [["Mo", 0.0915, 0.6705, 0.0683], ["Se", 0.7583, 0.3372, 0.9972], ["Se", 0.7603, 0.3396, 0.1382], ["Mo", 0.2587, 0.0044, 0.0695], ["Se", 0.9255, 0.6722, 0.997], ["Se", 0.9225, 0.6689, 0.1381], ["Mo", 0.0932, 0.1719, 0.0694], ["Se", 0.7583, 0.8388, 0.9978], ["Se", 0.7585, 0.8378, 0.1402], ["Mo", 0.2589, 0.5047, 0.0688], ["Se", 0.926, 0.1699, 0.9981], ["Se", 0.9257, 0.1721, 0.14], ["Mo", 0.4249, 0.8375, 0.0689], ["Se", 0.093, 0.5049, 0.9971], ["Se", 0.0917, 0.5044, 0.1397], ["Mo", 0.4252, 0.3382, 0.0689], ["Se", 0.0943, 0.0063, 0.9988], ["Se", 0.0915, 0.0042, 0.1404], ["Mo", 0.5917, 0.6721, 0.0685], ["Se", 0.2588, 0.338, 0.9978], ["Se", 0.2593, 0.3386, 0.1405], ["Mo", 0.7581, 0.0043, 0.0693], ["Se", 0.4248, 0.6714, 0.9975], ["Se", 0.4254, 0.6713, 0.1401], ["Mo", 0.5921, 0.1708, 0.0687], ["Se", 0.2585, 0.8383, 0.9978], ["Se", 0.2577, 0.8365, 0.1401], ["Mo", 0.7574, 0.5042, 0.0673], ["Se", 0.4249, 0.1709, 0.998], ["Se", 0.4256, 0.1711, 0.1399], ["Mo", 0.9253, 0.8387, 0.0685], ["Se", 0.5901, 0.5048, 0.997], ["Se", 0.5927, 0.5062, 0.139], ["Mo", 0.9263, 0.3384, 0.0681], ["Se", 0.5914, 0.0035, 0.9979], ["Se", 0.5912, 0.0041, 0.1401], ["Ti", 0.6146, 0.6498, 0.5974], ["Ti", 0.9293, 0.0975, 0.4965], ["Ti", 0.1514, 0.3063, 0.8046], ["Ti", 0.1802, 0.7812, 0.7431], ["O", 0.3383, 0.1823, 0.6439], ["O", 0.6628, 0.8229, 0.6154], ["O", 0.9974, 0.477, 0.4466], ["O", 0.5859, 0.9574, 0.7043], ["Ti", 0.4303, 0.2942, 0.5835], ["Ti", 0.8655, 0.5875, 0.787], ["Ti", 0.7281, 0.4676, 0.6588], ["O", 0.8873, 0.6613, 0.4751], ["O", 0.6865, 0.6269, 0.6722], ["Ti", 0.0019, 0.4186, 0.5275], ["O", 0.4566, 0.6641, 0.6906], ["O", 0.3534, 0.2493, 0.4392], ["O", 0.7387, 0.4452, 0.376], ["Ti", 0.3585, 0.8128, 0.3655], ["Ti", 0.9563, 0.9953, 0.8413], ["O", 0.7362, 0.3048, 0.6381], ["O", 0.6141, 0.0648, 0.6092], ["O", 0.5268, 0.9506, 0.3873], ["O", 0.5286, 0.2123, 0.556], ["Ti", 0.7512, 0.5293, 0.5258], ["O", 0.637, 0.0942, 0.5035], ["O", 0.0181, 0.3385, 0.8244], ["O", 0.3777, 0.9995, 0.4762], ["O", 0.0782, 0.0046, 0.6634], ["O", 0.1794, 0.4409, 0.5202], ["O", 0.2422, 0.0917, 0.5431], ["Ti", 0.2683, 0.3564, 0.4638], ["O", 0.5769, 0.3532, 0.7031], ["O", 0.6147, 0.4568, 0.4765], ["O", 0.3622, 0.5329, 0.4402], ["O", 0.3359, 0.3508, 0.5373], ["Ti", 0.2564, 0.046, 0.4668], ["O", 0.8674, 0.5824, 0.6013], ["Ti", 0.9418, 0.8385, 0.5184], ["O", 0.2147, 0.036, 0.3878], ["O", 0.2563, 0.8615, 0.3241], ["O", 0.7386, 0.1856, 0.2585], ["O", 0.9388, 0.8681, 0.8923], ["O", 0.8011, 0.0532, 0.4392], ["O", 0.09, 0.2108, 0.4645], ["Ti", 0.0733, 0.6892, 0.4501], ["O", 0.2019, 0.0917, 0.289], ["O", 0.4655, 0.2848, 0.3367], ["O", 0.5478, 0.7522, 0.7906], ["O", 0.4777, 0.5033, 0.7546], ["Ti", 0.1331, 0.9274, 0.3213], ["O", 0.7179, 0.8062, 0.3782], ["O", 0.8596, 0.1324, 0.6592], ["Ti", 0.6408, 0.6714, 0.7429], ["O", 0.7583, 0.8676, 0.728], ["O", 0.9279, 0.9864, 0.5576], ["O", 0.2542, 0.7348, 0.4305], ["O", 0.1228, 0.7197, 0.6714], ["O", 0.7553, 0.6174, 0.2888], ["Lu", 0.8666, 0.9545, 0.6467], ["O", 0.6153, 0.4593, 0.5886], ["O", 0.5767, 0.2076, 0.4235], ["O", 0.0542, 0.8368, 0.5787], ["O", 0.3333, 0.9435, 0.6074], ["O", 0.41, 0.4294, 0.6397], ["O", 0.0458, 0.1835, 0.7401], ["O", 0.9347, 0.9406, 0.4569], ["Ti", 0.4072, 0.5318, 0.3529], ["Ti", 0.667, 0.9282, 0.7707], ["Ti", 0.8522, 0.2972, 0.7983], ["O", 0.9914, 0.6447, 0.3777], ["O", 0.2993, 0.7265, 0.7596], ["O", 0.0084, 0.465, 0.6017], ["O", 0.1106, 0.8648, 0.4712], ["Ti", 0.9062, 0.4498, 0.3783], ["Ti", 0.4602, 0.0056, 0.5458], ["O", 0.244, 0.9634, 0.7368], ["Ti", 0.042, 0.3065, 0.692], ["O", 0.9776, 0.409, 0.3172], ["O", 0.3021, 0.481, 0.8299], ["O", 0.4509, 0.5016, 0.2803], ["Ti", 0.6538, 0.0976, 0.4246], ["O", 0.7946, 0.2421, 0.3799], ["O", 0.1963, 0.4422, 0.7319], ["Ti", 0.7098, 0.2291, 0.562], ["O", 0.2821, 0.619, 0.6045], ["Ti", 0.5929, 0.472, 0.2924], ["O", 0.9011, 0.0905, 0.3265], ["Ti", 0.5621, 0.3496, 0.4116], ["O", 0.0223, 0.7743, 0.2615], ["Lu", 0.3242, 0.6572, 0.5043], ["Lu", 0.7988, 0.6682, 0.3779], ["O", 0.8157, 0.427, 0.821], ["Ti", 0.3593, 0.6043, 0.7544], ["Ti", 0.4217, 0.3537, 0.7094], ["Ti", 0.8626, 0.9576, 0.3828], ["O", 0.0444, 0.7083, 0.7954], ["O", 0.7627, 0.7084, 0.5465], ["O", 0.3805, 0.6764, 0.3397], ["Ti", 0.0472, 0.6445, 0.6028], ["O", 0.1336, 0.319, 0.6268], ["O", 0.7664, 0.1851, 0.8747], ["O", 0.2605, 0.3509, 0.3657], ["O", 0.7171, 0.1305, 0.7671], ["O", 0.8939, 0.2304, 0.5348], ["O", 0.7472, 0.6502, 0.7932], ["O", 0.111, 0.6434, 0.526], ["O", 0.9647, 0.8752, 0.3511], ["O", 0.0145, 0.9472, 0.779], ["O", 0.6091, 0.3473, 0.2454], ["O", 0.8551, 0.5457, 0.7134], ["O", 0.8044, 0.3966, 0.5239], ["O", 0.7958, 0.9902, 0.8328], ["Lu", 0.475, 0.821, 0.6339], ["O", 0.4682, 0.6095, 0.5561], ["Ti", 0.2837, 0.4629, 0.5956], ["Ti", 0.2897, 0.208, 0.3511], ["O", 0.455, 0.848, 0.5406], ["O", 0.2841, 0.2362, 0.7584], ["Ti", 0.717, 0.1459, 0.683], ["Ti", 0.8658, 0.224, 0.312], ["O", 0.566, 0.5255, 0.3732], ["O", 0.9028, 0.333, 0.7215], ["O", 0.1022, 0.1653, 0.8537], ["Ti", 0.2077, 0.9982, 0.6101], ["Ti", 0.1553, 0.0595, 0.7351], ["H", 0.9225, 0.7176, 0.2659], ["H", 0.5291, 0.2593, 0.2475], ["H", 0.0564, 0.7152, 0.2515], ["H", 0.7056, 0.2485, 0.2516], ["H", 0.3764, 0.4863, 0.8515], ["H", 0.9977, 0.8307, 0.8897], ["H", 0.7749, 0.1035, 0.8695], ["H", 0.8108, 0.2281, 0.9101]]}, "definitions": "The barrier for holes is the channel's valence edge less the insulator's, and that for electrons is the insulator's conduction edge less the channel's. By our own rule, the glass's valence edge passes over one filled level for every 20 anions, which in oxides usually puts it 0.2 to 0.7 eV under the highest, and with nitrogen can put it further. Its conduction edge passes over up to as many empty levels that are spread over fewer than ten atoms.", "run_times": ["r²SCAN and HSE06 on the channel in our DFT code, 2 runs (3 to 12 atoms): 10 to 58 s each on 16 vCPUs (AMD EPYC).", "melt, quench and vibrations of the glass with PET-MAD, 6 runs (106 atoms): 2,123 to 3,692 s each on 4 vCPUs (AMD EPYC).", "r²SCAN relaxation of the glass in our DFT code, 6 runs (106 atoms): 221 to 497 s each on 16 vCPUs (AMD EPYC).", "levels of the glass in our DFT code, once with HSE06 and twice with dielectric-dependent PBE0, 6 runs (106 atoms): 310 to 651 s each on 16 vCPUs (AMD EPYC, Intel Xeon).", "melt and quench of the film with PET-MAD, 16 runs (133 atoms): 1,618 to 2,297 s each on 4 vCPUs (AMD EPYC).", "relaxation of the sheet on the film with PET-MAD and D3, 16 runs (169 atoms): 446 to 857 s each on 4 vCPUs (AMD EPYC).", "r²SCAN+rVV10 relaxation of the stack in our DFT code, 15 runs (169 atoms): 89 to 250 s each on 16 vCPUs (AMD EPYC).", "r²SCAN+rVV10 relaxation of the stack in our DFT code, with no result as it stopped with an error, 2 runs: 233 to 266 s each on 16 vCPUs (AMD EPYC, Intel Xeon)."]}